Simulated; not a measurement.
{"formula": "Ba2MgUS6", "space_group": "P2_1/c", "property": "refractive index and optical absorption", "method": {"name": "r²SCAN with spin–orbit coupling, by independent particles, with the shift that would give HSE06's gap without the coupling, and without excitons, local fields or phonons", "program": "dft", "known_error": "In our tests it missed 15 measured gaps of compounds of Tl, Pb or Bi by 0.4 eV on average, mostly too low, and eight refractive indices were 4% too high."}, "notes": ["Each transition is smeared by 0.1 eV, which limits how well an onset is placed.", "The remaining notes are on the crystal's structure and ground state.", "With spin–orbit coupling a gap in r²SCAN+rVV10 is usually too narrow, so it needn't be nearer the real one than the gap without."], "caution": "Some of these results are doubtful; see the notes after them.", "values": {"refractive_index_at_long_wavelengths": 2.5, "electronic_permittivity": 6.26, "refractive_index_at_589_nm": 2.89, "refractive_index_at_589_nm_by_polarisation": {"at 12° from c": 2.86, "along b": 2.88, "at 23° from a": 2.94}, "birefringence_at_long_wavelengths": 0.015, "birefringence_at_589_nm": 0.072, "abbe_number": null, "onset_of_direct_absorption_at_1_per_μm_eV": 1.96, "onset_above_band_gap_eV": 0.1, "onset_of_direct_absorption_at_10_per_μm_eV": 2.63, "direct_absorption_at_589_nm_per_μm": 4.5, "efficiency_of_an_ideal_solar_cell_0.5_μm_thick_by_direct_absorption_percent": 21.6}, "structure": {"cell": {"a": 7.067, "b": 7.105, "c": 12.247, "beta": 125.08}, "sites": [["Ba", "4e", 0.2395, 0.0425, 0.7482], ["Mg", "2a", 0, 0, 0], ["U", "2d", 0.5, 0, 0.5], ["S", "4e", 0.1824, 0.2119, 0.4672], ["S", "4e", 0.2576, 0.7139, 0.4685], ["S", "4e", 0.3134, 0.0041, 0.2511]], "relaxed_in": "r²SCAN+rVV10", "starting_structure": "a calculated one from the Alexandria database"}, "ground_state": {"method": "r²SCAN+rVV10", "program": "dft", "energy_above_hull_meV_per_atom": 0, "magnetic_order": "none"}, "notes_on_the_results": {"notes": ["Every transition is moved up by 1.09 eV, which without the coupling would make the least direct gap 2.13 eV, as in HSE06. The coupling narrows r²SCAN's least direct gap by 0.17 eV, to 0.87 eV, which the shift makes 1.96 eV. It narrows r²SCAN's band gap by 0.17 eV, and the same change turns the 2.03 eV in HSE06 into 1.86 eV.", "The absorption at 589 nm is rough: near that height above the edge, a sum on this k-mesh without the coupling is up to 150% off the converged absorption. The absorption that is given below without the coupling is the converged one.", "The polarisations' onsets lie close together: their spread, from where one reaches 1 per μm to where all do, is 0.02 eV.", "Up to 9 eV, the mean ε₂, smoothed by 0.1 eV, has peaks of 4.4 at 2.9 eV, 5.3 at 3.8 eV, 4.9 at 4.8 eV and 6.2 at 6.3 eV.", "Light of 589 nm lies above the direct gap, so the index there is the real part of a complex one, which we haven't tested and which can change fast with the wavelength. The mean index rises by 0.2288 from 656 to 486 nm, for an Abbe number of 8.3, which doesn't count, since the crystal absorbs at or near those wavelengths.", "Sunlight (AM1.5G) offers 17.9 mA/cm² above the band gap of 1.86 eV, of which a film 500 nm thick on a mirror, with no reflection at its front, absorbs 15.0 by direct transitions. With only the radiative loss of a perfect absorber with that gap, a film's efficiency would be 21.6%. That is as uncertain as the absorption near the edge.", "Without the coupling, by the same functional and shift, absorption would reach 1 per μm at 2.42 eV, which is 0.39 eV above its band gap of 2.03 eV; the index at 589 nm would be 2.82; a film's efficiency would be 13.6%.", "With an empty 5f shell, the real absorption can begin far under HSE06's gap. UO₃'s begins about 1 eV under it (Wei et al., Chem. Sci. 16, 6744, 2025), and uranyl salts absorb from 2.5 eV (Skrodzki et al., Sci. Rep. 8, 11629, 2018), though our HSE06 gives UO₂F₂ a gap of 5.0 eV. The shift exceeds the unshifted direct gap with the coupling, so the strength of the absorption near the edge is uncertain. r²SCAN misplaces the f levels of uranium, so the transitions from or to them are unreliable.", "The remaining notes are on the crystal's structure and ground state.", "At its size, the gap in r²SCAN+rVV10 is typically 20 to 40% too narrow, by our tests, and can be under half the real one."]}, "run_times": {"this_property": ["r²SCAN single point (20 atoms, 24 k-points): 30 s on 4 vCPUs (Intel Xeon).", "r²SCAN single point (20 atoms, 72 k-points): 13 s on 16 vCPUs (Intel Xeon).", "r²SCAN single point with band energies, 2 runs (20 atoms, 24 k-points): 20 s (bands at 25 k-points) and 28 s (bands at 53 k-points) on 16 vCPUs (Intel Xeon).", "HSE06 single point with band energies (20 atoms, 36 k-points, bands at 6 k-points): 5.3 min on 32 vCPUs (Intel Xeon).", "r²SCAN+SOC single point with band energies (20 atoms, 24 k-points, with a search for the band edges over many further k-points): 44 s on 16 vCPUs (Intel Xeon).", "r²SCAN+SOC single point with independent-particle optics (20 atoms, 60 k-points, 480-point k-mesh for the optics, 272 empty bands): 73 min on 32 vCPUs (Intel Xeon).", "r²SCAN single point with independent-particle optics (20 atoms, 60 k-points, 480-point k-mesh for the optics, 216 bands): 1.8 min on 16 vCPUs (Intel Xeon).", "r²SCAN single point with independent-particle optics (20 atoms, 36 k-points, 18-point k-mesh for the optics, 216 bands, k·p interpolation between the k-points): 3.0 min on 4 vCPUs (Intel Xeon).", "Together these used 43 vCPU-hours."]}}